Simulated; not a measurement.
{"formula": "Ba2Fe2O5", "space_group": "C2/c", "property": "electric field gradients and quadrupole couplings", "method": {"name": "r²SCAN+U (U = 2.5 eV on Fe)", "program": "dft", "known_error": "In our tests on 74 crystals, none a known magnet or with a U, 83 quadrupole couplings lay typically 10% from the measured ones, but small ones can be far off, and in four salts with nearly degenerate d orbitals Fe's Mössbauer splittings were mostly 1.6 to 3 times too large."}, "notes": ["The gradients are for atoms at rest. Vzz is the tensor's principal value of largest size. A coupling is the size of eQVzz/h, for the isotope's tabulated quadrupole moment Q (Stone, IAEA, INDC(NDS)-0833, 2021). A site's number counts its element's sites in the structure's order.", "The gradients are those of the magnetic state, whose order, uneven filling of the orbitals or slight distortion can give a site a gradient or an asymmetry that the structure's symmetry forbids. Where it makes a site's atoms differ, the largest is given. An NQR line leaves out the hyperfine field of that order, which would split it.", "The remaining notes are on the crystal's structure and ground state.", "In our tests on oxides, the gap in r²SCAN with a U missed measured ones by 0.5 eV on average, and was about as often too wide as too narrow.", "r²SCAN+U can choose the wrong magnetic order, or give one to a crystal that really has none."], "caution": "Some of these results are doubtful; see the notes after them.", "values": {"sites": {"Ba": {"Vzz_1e21_V_per_m2": 11.8, "asymmetry": 0.87, "isotope": "137Ba", "quadrupole_coupling_size_MHz": 67.1, "highest_NQR_line_MHz": 37.6}, "Fe": {"Vzz_1e21_V_per_m2": -8.53, "asymmetry": 0.17}, "O1": {"Vzz_1e21_V_per_m2": 4.72, "asymmetry": 0.38, "Vzz_axis": "towards a neighbouring Fe", "isotope": "17O", "quadrupole_coupling_size_MHz": 2.92, "highest_NQR_line_MHz": 0.853}, "O2": {"Vzz_1e21_V_per_m2": 4.98, "asymmetry": 0.18, "Vzz_axis": "along a (towards a neighbouring Fe)", "isotope": "17O", "quadrupole_coupling_size_MHz": 3.08, "highest_NQR_line_MHz": 0.919}, "O3": {"Vzz_1e21_V_per_m2": 5.2, "asymmetry": 0.07, "Vzz_axis": "towards a neighbouring Fe", "isotope": "17O", "quadrupole_coupling_size_MHz": 3.22, "highest_NQR_line_MHz": 0.965}, "O4": {"Vzz_1e21_V_per_m2": 1.92, "asymmetry": 0.71, "Vzz_axis": "towards a neighbouring Fe", "isotope": "17O", "quadrupole_coupling_size_MHz": 1.19, "highest_NQR_line_MHz": 0.33}}}, "structure": {"cell": {"a": 8.567, "b": 8.28, "c": 8.239, "beta": 91.08}, "sites": [["Ba", "8f", 0.2357, 0.4654, 0.7002], ["Fe", "8f", 0.0294, 0.2233, 0.975], ["O", "4a", 0, 0, 0], ["O", "4c", 0.25, 0.25, 0], ["O", "4e", 0, 0.7414, 0.25], ["O", "8f", 0.106, 0.347, 0.4147]], "relaxed_in": "r²SCAN+U (U = 2.5 eV on Fe)", "starting_structure": "a calculated one from the Open Quantum Materials Database"}, "ground_state": {"method": "r²SCAN+U", "program": "dft", "energy_above_hull_meV_per_atom": 21, "magnetic_order": "antiferromagnetic"}, "notes_on_the_results": {"notes": ["By Löwdin's projections, O1's p orbital along the axis of Vzz holds 1.65 electrons, and the two across it 1.74 each on average; O2's p orbital along the axis of Vzz holds 1.65 electrons, and the two across it 1.74 each on average; O3's p orbital along the axis of Vzz holds 1.64 electrons, and the two across it 1.73 each on average. These counts move charge from anions to cations, so they compare only between sites with like neighbours, and to about 0.03 electron. In our tests an imbalance of under 0.2 electron followed the gradient poorly.", "Where the asymmetry is near 1, Vzz's sign and axis say little.", "The remaining notes are on the crystal's structure and ground state.", "The crystal lies 21 meV per atom above another structure of this formula, one from the Materials Project in space group P2_1/c."]}, "run_times": {"this_property": ["r²SCAN+U single point with electric field gradients (18 atoms, 150 k-points, spin-polarised): 37 s on 16 vCPUs (AMD EPYC).", "r²SCAN+U single point (18 atoms, 150 k-points, spin-polarised): 34 s on 16 vCPUs (AMD EPYC).", "Together these used 19 vCPU-minutes."]}}